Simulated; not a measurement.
{"material": "KNbO₃/PbTi₀.₂₅Ge₀.₇₅O₃ on SrTiO₃(001)", "family": "junctions of perovskite oxides", "design": {"substrate": "SrTiO3", "face": "001", "first": "KNbO3", "second": "PbTi0.25Ge0.75O3"}, "junction": "KNbO₃/PbTi₀.₂₅Ge₀.₇₅O₃ on SrTiO₃(001)", "structure": "perovskite", "substrate": "SrTiO₃", "face": "(001)", "method": {"program": "dft", "version": "0.2.0 for most permittivities and relaxations of superlattices", "settings": "PAW at 520 eV. Each layer is relaxed in r²SCAN as a strained bulk crystal. Its band edges are those of a dielectric-dependent hybrid, which is PBE0 with its share of exact exchange set once to the inverse of the layer's electronic permittivity in r²SCAN. r²SCAN adds the shifts from a finer k-mesh and from spin–orbit coupling. The potentials at the atoms of an r²SCAN superlattice line up the two layers, whose middles are held while the interfaces relax, and the barriers are the mean of its two interfaces'."}, "check_against_measurements": {"summary": "The barrier for holes was compared with five measured junctions (Schafranek et al., 2011; Treske et al., 2015; Baniecki et al., 2017; Kim et al., 2019; Hoffmann et al., 2026), which are too few for a verdict. Two of the five are photoemission values that their authors think 0.3 and 0.4 eV too small, and two more junctions were left out since laboratories disagree. Its mean error was 0.58 eV in a value, more than the measured values' mean size of 0.34 eV, and 0.43 eV in a change between two junctions, which beats predicting no change (0.73 eV) only through one of the five. Two barriers calculated as 1.1 eV were measured as 0.16 and 0.30 eV, and one calculated as −0.54 eV as 0.15 eV. HSE06, which hadn't been chosen beforehand, did better on the same five, with 0.37 eV in a value and 0.16 eV in a change. The barrier for electrons did worse than predicting no change, with a mean error of 1.2 eV on six junctions, whose values were derived from valence offsets and gaps, or from tunnelling fits that their authors call underestimates (Kim et al., 2017 and 2019; Cho et al., 2021). Alloys and the gaps are unchecked.", "properties": {"barrier for holes": {"bar": "missed, with too few cases, an error in a change of 0.43 eV, against a bar of 0.35 and 0.73 for predicting no change, and an error in a value of 0.58 eV, against a bar of 0.17", "least_change_taken_as_resolved": "0.75 eV"}}, "failed": {"barrier for electrons": "an error in a change of 0.83 eV, against a bar of 0.13 and 0.27 for predicting no change"}}, "warnings": "An alloy is one small ordered cell, the interfaces are undoped, and the atoms don't vibrate. Whether a layer could be grown, or would relax its strain, separate or take another structure, is untested. Each bulk layer keeps a centre of inversion, so a ferroelectric is calculated unpolarised. The superlattice's free planes can polarise. In five junctions with a titanate, barring their moves in the plane changed the r²SCAN line-up by up to 0.05 eV. Relaxed in the DFT code's r²SCAN, eleven alloys' lattice constants lay from 0.1% below to 0.8% above the interpolated ones, so an alloy's strains can be out by that much. Two B cations in equal amounts are in rock-salt order, whose gap may be far from a random alloy's. The layers share an AO plane at one interface and a BO₂ plane at the other, and the barriers are the mean of the two. Those planes leave no charge even where the cations' valences differ, so any electron gas is left out.", "definitions": "The barrier for electrons is the second layer's conduction edge less the first's, and that for holes is the first's valence edge less the second's. Of the four methods, the last is the result, and the only one that the check against measurements speaks of. The substrate only sets the lattice in the plane. Strain is positive under tension, against a lattice that in an alloy is interpolated linearly between calculated ones.", "barriers_from_the_first_layer_into_the_second_eV": {"r²SCAN": {"electrons": 0.731, "holes": -0.781}, "HSE06": {"electrons": 0.794, "holes": -1.011}, "dielectric-dependent hybrid": {"electrons": 0.656, "holes": -1.029}, "that hybrid with spin–orbit coupling": {"electrons": 0.655, "holes": -1.019}}, "calculated_alignment": "staggered (type II)", "layers": [{"material": "KNbO₃", "is_an_ordered_model_of_an_alloy": false, "strains_along_the_cell_vectors_in_the_plane_percent": [-2.26, -2.26], "principal_strains_in_the_plane_percent": [-2.26, -2.26], "strain_along_the_growth_percent": 0.91, "mean_bonds_A": {"Nb–O": 1.974}, "mean_B_O_B_angles_degrees": {"in the plane": 179.7, "across the plane": 179.9}, "electronic_permittivity_r2scan": 5.63, "share_of_exact_exchange": 0.178, "orbitals_of_the_edges_r2scan": {"valence": {"O 2p": 0.999}, "conduction": {"Nb 4d": 1.0}}, "gap_eV": {"r²SCAN": 2.002, "HSE06": 2.894, "dielectric-dependent hybrid": 3.028, "that hybrid with spin–orbit coupling": 2.983}, "structure_before_relaxing_A": {"symbols": ["O", "O", "O", "O", "O", "O", "O", "O", "O", "O", "O", "O", "Nb", "Nb", "Nb", "Nb", "K", "K", "K", "K"], "cell": [[5.524, 0.0, 0.0], [0.0, 5.524, 0.0], [0.0, 0.0, 8.102603]], "positions": [[1.2429, 1.5191, -0.202594], [4.0049, 1.2429, 0.202594], [1.5191, 4.2811, -0.202594], [4.2811, 4.0049, 0.202594], [0.276161, 0.0, 2.025651], [2.485839, 2.762, 2.025651], [1.2429, 1.5191, 4.253895], [4.0049, 1.2429, 3.848708], [1.5191, 4.2811, 4.253895], [4.2811, 4.0049, 3.848708], [-0.276161, 0.0, 6.076952], [3.038161, 2.762, 6.076952], [0.0, 0.0, 0.0], [2.762, 2.762, 0.0], [0.0, 0.0, 4.051302], [2.762, 2.762, 4.051302], [2.762, 0.0, 2.025651], [0.0, 2.762, 2.025651], [2.762, 0.0, 6.076952], [0.0, 2.762, 6.076952]]}, "structure_after_relaxing_A": {"symbols": ["O", "O", "O", "O", "O", "O", "O", "O", "O", "O", "O", "O", "Nb", "Nb", "Nb", "Nb", "K", "K", "K", "K"], "cell": [[5.524, 0.0, 0.0], [0.0, 5.524, 0.0], [0.0, 0.0, 8.064634]], "positions": [[1.378053, 1.383935, 8.0637], [4.140053, 1.378065, 0.000934], [1.383947, 4.145935, 8.0637], [4.145947, 4.140065, 0.000934], [0.001094, 0.00026, 2.016159], [2.760906, 2.76226, 2.016159], [1.378053, 1.383935, 4.033251], [4.140053, 1.378065, 4.031383], [1.383947, 4.145935, 4.033251], [4.145947, 4.140065, 4.031383], [5.522906, -0.00026, 6.048476], [2.763094, 2.76174, 6.048476], [0.0, -0.0, 0.0], [2.762, 2.762, 0.0], [0.0, -0.0, 4.032317], [2.762, 2.762, 4.032317], [2.762119, 2.6e-05, 2.016159], [-0.000119, 2.762026, 2.016159], [2.761881, -2.6e-05, 6.048476], [0.000119, 2.761974, 6.048476]]}}, {"material": "PbTi₀.₂₅Ge₀.₇₅O₃", "is_an_ordered_model_of_an_alloy": true, "strains_along_the_cell_vectors_in_the_plane_percent": [1.1, 1.1], "principal_strains_in_the_plane_percent": [1.1, 1.1], "strain_along_the_growth_percent": -0.97, "mean_bonds_A": {"Ti–O": 1.98, "Ge–O": 1.926}, "mean_B_O_B_angles_degrees": {"in the plane": 179.9, "across the plane": 179.8}, "electronic_permittivity_r2scan": 6.29, "share_of_exact_exchange": 0.159, "orbitals_of_the_edges_r2scan": {"valence": {"O 2p": 0.657, "Ge 4p": 0.01, "Pb 6s": 0.327}, "conduction": {"O 2s": 0.148, "O 2p": 0.211, "Ti 4s": 0.018, "Ti 3d": 0.024, "Ge 4s": 0.571, "Pb 6s": 0.007, "Pb 6p": 0.017}}, "gap_eV": {"r²SCAN": 1.952, "HSE06": 2.678, "dielectric-dependent hybrid": 2.655, "that hybrid with spin–orbit coupling": 2.62}, "structure_before_relaxing_A": {"symbols": ["O", "O", "O", "O", "O", "O", "O", "O", "O", "O", "O", "O", "Ti", "Ge", "Ge", "Ge", "Pb", "Pb", "Pb", "Pb"], "cell": [[5.524, 0.0, 0.0], [0.0, 5.524, 0.0], [0.0, 0.0, 7.677527]], "positions": [[1.2429, 1.5191, -0.19192], [4.0049, 1.2429, 0.19192], [1.5191, 4.2811, -0.19192], [4.2811, 4.0049, 0.19192], [0.276226, 0.0, 1.919382], [2.485774, 2.762, 1.919382], [1.2429, 1.5191, 4.030683], [4.0049, 1.2429, 3.646843], [1.5191, 4.2811, 4.030683], [4.2811, 4.0049, 3.646843], [-0.276226, 0.0, 5.758145], [3.038226, 2.762, 5.758145], [0.0, 0.0, 0.0], [2.762, 2.762, 0.0], [0.0, 0.0, 3.838763], [2.762, 2.762, 3.838763], [2.762, 0.0, 1.919382], [0.0, 2.762, 1.919382], [2.762, 0.0, 5.758145], [0.0, 2.762, 5.758145]]}, "structure_after_relaxing_A": {"symbols": ["O", "O", "O", "O", "O", "O", "O", "O", "O", "O", "O", "O", "Ti", "Ge", "Ge", "Ge", "Pb", "Pb", "Pb", "Pb"], "cell": [[5.524, 0.0, 0.0], [0.0, 5.524, 0.0], [-0.000361, -2.8e-05, 7.652841]], "positions": [[1.406004, 1.406618, 7.650315], [4.117386, 1.406366, 0.001809], [1.406254, 4.117606, 7.651032], [4.117635, 4.117354, 0.002526], [0.002766, 0.000444, 1.962398], [2.757536, 2.761234, 1.937432], [1.382964, 1.382145, 3.829647], [4.141648, 1.383155, 3.824055], [1.381991, 4.140817, 3.828786], [4.140676, 4.141826, 3.823194], [5.520873, -0.000473, 5.690443], [2.766103, 2.762738, 5.715409], [0.0, 0.0, -0.0], [2.762, 2.762, -0.0], [-0.00018, -1.4e-05, 3.826421], [2.76182, 2.761986, 3.826421], [2.762509, 0.000203, 1.942542], [0.000526, 2.762146, 1.942697], [2.761131, -0.000231, 5.710299], [-0.000886, 2.761826, 5.710144]]}}], "superlattice": {"thicknesses_A": {"KNbO₃": 22.2, "PbTi₀.₂₅Ge₀.₇₅O₃": 24.9}, "atoms_held": [1, 3, 6, 8, 11, 14, 17, 20, 23, 26, 29, 31, 34, 36, 39, 42, 45, 48, 51, 53, 56, 59, 63, 66, 70, 73, 76, 79, 82, 85, 89, 92, 95, 98, 102, 105, 108, 111, 115, 118], "structure_before_relaxing_A": {"symbols": ["O", "O", "O", "O", "O", "O", "O", "O", "O", "O", "O", "O", "O", "O", "O", "O", "O", "O", "O", "O", "O", "O", "O", "O", "O", "O", "O", "O", "O", "O", "O", "O", "O", "Nb", "Nb", "Nb", "Nb", "Nb", "Nb", "Nb", "Nb", "Nb", "Nb", "Nb", "K", "K", "K", "K", "K", "K", "K", "K", "K", "K", "K", "O", "O", "O", "O", "O", "O", "O", "O", "O", "O", "O", "O", "O", "O", "O", "O", "O", "O", "O", "O", "O", "O", "O", "O", "O", "O", "O", "O", "O", "O", "O", "O", "O", "O", "O", "O", "O", "O", "O", "Ti", "Ti", "Ti", "Ge", "Ge", "Ge", "Ge", "Ge", "Ge", "Ge", "Ge", "Ge", "Ge", "Pb", "Pb", "Pb", "Pb", "Pb", "Pb", "Pb", "Pb", "Pb", "Pb", "Pb", "Pb", "Pb"], "cell": [[5.524, 0.0, 0.0], [0.0, 5.524, 0.0], [-0.001173, -9.1e-05, 47.049477]], "positions": [[1.37688, 1.383844, 47.048543], [1.378053, 1.383935, 8.0637], [1.378053, 1.383935, 16.128334], [4.140053, 1.378065, 8.065568], [4.140053, 1.378065, 16.130202], [1.382774, 4.145844, 47.048543], [1.383947, 4.145935, 8.0637], [1.383947, 4.145935, 16.128334], [4.145947, 4.140065, 8.065568], [4.145947, 4.140065, 16.130202], [0.001094, 0.00026, 2.016159], [0.001094, 0.00026, 10.080793], [0.001094, 0.00026, 18.145427], [2.760906, 2.76226, 2.016159], [2.760906, 2.76226, 10.080793], [2.760906, 2.76226, 18.145427], [1.378053, 1.383935, 4.033251], [1.378053, 1.383935, 12.097885], [1.378053, 1.383935, 20.162519], [4.140053, 1.378065, 4.031383], [4.140053, 1.378065, 12.096017], [4.140053, 1.378065, 20.160651], [1.383947, 4.145935, 4.033251], [1.383947, 4.145935, 12.097885], [1.383947, 4.145935, 20.162519], [4.145947, 4.140065, 4.031383], [4.145947, 4.140065, 12.096017], [4.145947, 4.140065, 20.160651], [5.522906, 5.52374, 6.048476], [5.522906, 5.52374, 14.11311], [2.763094, 2.76174, 6.048476], [2.763094, 2.76174, 14.11311], [2.763094, 2.76174, 22.177744], [0.0, 0.0, -0.0], [0.0, 0.0, 8.064634], [0.0, 0.0, 16.129268], [2.762, 2.762, 8.064634], [2.762, 2.762, 16.129268], [0.0, 0.0, 4.032317], [0.0, 0.0, 12.096951], [0.0, 0.0, 20.161585], [2.762, 2.762, 4.032317], [2.762, 2.762, 12.096951], [2.762, 2.762, 20.161585], [2.762119, 2.6e-05, 2.016159], [2.762119, 2.6e-05, 10.080793], [2.762119, 2.6e-05, 18.145427], [5.523881, 2.762026, 2.016159], [-0.000119, 2.762026, 10.080793], [-0.000119, 2.762026, 18.145427], [2.761881, 5.523974, 6.048476], [2.761881, -2.6e-05, 14.11311], [0.000119, 2.761974, 6.048476], [0.000119, 2.761974, 14.11311], [0.000119, 2.761974, 22.177744], [1.406275, 1.406639, 24.088428], [1.405914, 1.406611, 31.741269], [1.405553, 1.406583, 39.39411], [4.117296, 1.406359, 24.092763], [4.116934, 1.406331, 31.745604], [4.116573, 1.406303, 39.398445], [4.117386, 1.406366, 0.001809], [1.406524, 4.117627, 24.089145], [1.406164, 4.117599, 31.741986], [1.405802, 4.117571, 39.394827], [4.117544, 4.117347, 24.09348], [4.117184, 4.117319, 31.746321], [4.116822, 4.117291, 39.399162], [4.117635, 4.117354, 0.002526], [0.002676, 0.000437, 26.053352], [0.002315, 0.000409, 33.706193], [0.001954, 0.000381, 41.359034], [2.757446, 2.761227, 26.028386], [2.757085, 2.761199, 33.681227], [2.756724, 2.761171, 41.334068], [1.382874, 1.382138, 27.920601], [1.382513, 1.38211, 35.573442], [1.382152, 1.382082, 43.226283], [4.141557, 1.383148, 27.915009], [4.141196, 1.38312, 35.56785], [4.140835, 1.383092, 43.220691], [1.3819, 4.14081, 27.91974], [1.38154, 4.140782, 35.572581], [1.381178, 4.140754, 43.225422], [4.140585, 4.141819, 27.914148], [4.140224, 4.141791, 35.566989], [4.139863, 4.141763, 43.21983], [5.521144, 5.523548, 22.128556], [5.520783, 5.52352, 29.781397], [5.520422, 5.523492, 37.434238], [5.520061, 5.523464, 45.087079], [2.766012, 2.762731, 29.806363], [2.765651, 2.762703, 37.459204], [2.76529, 2.762675, 45.112045], [-9e-05, -7e-06, 24.090954], [-0.000451, -3.5e-05, 31.743795], [-0.000812, -6.3e-05, 39.396636], [2.76191, 2.761993, 24.090954], [2.761549, 2.761965, 31.743795], [2.761187, 2.761937, 39.396636], [2.762, 2.762, -0.0], [-0.00027, -2.1e-05, 27.917375], [-0.000631, -4.9e-05, 35.570216], [-0.000992, -7.7e-05, 43.223057], [2.76173, 2.761979, 27.917375], [2.761368, 2.761951, 35.570216], [2.761008, 2.761923, 43.223057], [2.762418, 0.000196, 26.033496], [2.762057, 0.000168, 33.686337], [2.761696, 0.00014, 41.339178], [0.000436, 2.762139, 26.033651], [7.5e-05, 2.762111, 33.686492], [-0.000286, 2.762083, 41.339333], [2.761402, 5.52379, 22.148412], [2.76104, 5.523762, 29.801253], [2.76068, 5.523734, 37.454094], [2.760318, 5.523706, 45.106935], [5.523024, 2.761819, 29.801098], [5.522663, 2.761791, 37.453939], [5.522302, 2.761763, 45.10678]]}, "structure_after_relaxing_A": {"symbols": ["O", "O", "O", "O", "O", "O", "O", "O", "O", "O", "O", "O", "O", "O", "O", "O", "O", "O", "O", "O", "O", "O", "O", "O", "O", "O", "O", "O", "O", "O", "O", "O", "O", "Nb", "Nb", "Nb", "Nb", "Nb", "Nb", "Nb", "Nb", "Nb", "Nb", "Nb", "K", "K", "K", "K", "K", "K", "K", "K", "K", "K", "K", "O", "O", "O", "O", "O", "O", "O", "O", "O", "O", "O", "O", "O", "O", "O", "O", "O", "O", "O", "O", "O", "O", "O", "O", "O", "O", "O", "O", "O", "O", "O", "O", "O", "O", "O", "O", "O", "O", "O", "Ti", "Ti", "Ti", "Ge", "Ge", "Ge", "Ge", "Ge", "Ge", "Ge", "Ge", "Ge", "Ge", "Pb", "Pb", "Pb", "Pb", "Pb", "Pb", "Pb", "Pb", "Pb", "Pb", "Pb", "Pb", "Pb"], "cell": [[5.524, 0.0, 0.0], [0.0, 5.524, 0.0], [-0.001173, -9.1e-05, 47.049477]], "positions": [[1.411501, 1.410338, 47.062728], [1.378053, 1.383935, 8.0637], [1.39426, 1.347077, 16.125888], [4.140053, 1.378065, 8.065568], [4.128756, 1.347485, 16.127845], [1.411154, 4.112831, 47.062671], [1.383947, 4.145935, 8.0637], [1.362036, 4.110833, 16.125306], [4.145947, 4.140065, 8.065568], [4.157908, 4.113474, 16.126525], [-0.002094, 0.000652, 2.017222], [0.001094, 0.00026, 10.080793], [0.001487, -0.00409, 18.14091], [2.762622, 2.761907, 2.002144], [2.760906, 2.76226, 10.080793], [2.761639, 2.761257, 18.138255], [1.348463, 1.395841, 4.028859], [1.378053, 1.383935, 12.097885], [1.36306, 1.416185, 20.143345], [4.124997, 1.372775, 4.028194], [4.140053, 1.378065, 12.096017], [4.155253, 1.406652, 20.14358], [1.352985, 4.138508, 4.028783], [1.383947, 4.145935, 12.097885], [1.412709, 4.183745, 20.150215], [4.114831, 4.168449, 4.028133], [4.145947, 4.140065, 12.096017], [4.134912, 4.165642, 20.146731], [5.521244, 5.524552, 6.0484], [5.522906, 5.52374, 14.11311], [2.76203, 2.762325, 6.048745], [2.763094, 2.76174, 14.11311], [2.762631, 2.771941, 22.165967], [-0.000233, 2.7e-05, 0.109051], [0.0, 0.0, 8.064634], [0.002295, 0.043982, 16.107576], [2.762, 2.762, 8.064634], [2.764152, 2.80716, 16.145548], [0.039541, -0.009385, 4.090171], [0.0, -0.0, 12.096951], [-0.004416, -0.042914, 20.124079], [2.802909, 2.752401, 3.964433], [2.762, 2.762, 12.096951], [2.757519, 2.717209, 20.184823], [2.766723, -0.002284, 1.996911], [2.762119, 2.6e-05, 10.080793], [2.761339, 0.001758, 18.13774], [5.531765, 2.760526, 1.997061], [-0.000119, 2.762026, 10.080793], [8e-05, 2.761086, 18.136462], [2.769319, 5.522496, 6.049994], [2.761881, -2.6e-05, 14.11311], [0.004786, 2.760017, 6.050033], [0.000119, 2.761974, 14.11311], [-2e-06, 2.755286, 22.200957], [1.42888, 1.382257, 24.098818], [1.405914, 1.406611, 31.741269], [1.405663, 1.406338, 39.395563], [4.093846, 1.382452, 24.100052], [4.116934, 1.406331, 31.745604], [4.117112, 1.406061, 39.398046], [4.114432, 1.410846, 0.013867], [1.429687, 4.138563, 24.098797], [1.406164, 4.117599, 31.741986], [1.405762, 4.117605, 39.396159], [4.092157, 4.139354, 24.099922], [4.117184, 4.117319, 31.746321], [4.117192, 4.1177, 39.398643], [4.114707, 4.112477, 0.01375], [0.000492, -0.000314, 26.070926], [0.002315, 0.000409, 33.706193], [-0.000343, 0.000261, 41.359009], [2.75855, 2.758649, 26.037606], [2.757085, 2.761199, 33.681227], [2.759174, 2.761546, 41.336361], [1.380248, 1.387841, 27.930301], [1.382513, 1.38211, 35.573442], [1.381523, 1.383338, 43.2254], [4.14308, 1.38824, 27.927307], [4.141196, 1.38312, 35.56785], [4.139483, 1.382716, 43.22443], [1.379953, 4.13504, 27.927907], [1.38154, 4.140782, 35.572581], [1.381503, 4.140541, 43.22497], [4.142854, 4.135158, 27.924881], [4.140224, 4.141791, 35.566989], [4.139318, 4.141332, 43.224001], [5.525037, 5.526914, 22.144714], [5.521707, 5.523179, 29.784809], [5.520422, 5.523492, 37.434238], [5.522832, 5.523576, 45.076144], [2.764461, 2.763417, 29.814548], [2.765651, 2.762703, 37.459204], [2.759568, 2.762257, 45.125992], [-0.000713, 0.007766, 24.08531], [-0.000451, -3.5e-05, 31.743795], [-0.001407, -5.9e-05, 39.395879], [2.761173, 2.758991, 24.102604], [2.761549, 2.761965, 31.743795], [2.761469, 2.761932, 39.400435], [2.762541, 2.761822, 0.075377], [-0.00049, 0.001245, 27.923114], [-0.000631, -4.9e-05, 35.570216], [-0.000202, -3.4e-05, 43.221107], [2.761691, 2.761066, 27.927615], [2.761368, 2.761951, 35.570216], [2.76285, 2.761719, 43.235805], [2.762449, 5.3e-05, 26.064894], [2.762057, 0.000168, 33.686337], [2.762412, -0.000263, 41.337181], [0.000515, 2.769137, 26.047241], [7.5e-05, 2.762111, 33.686492], [0.002087, 2.761878, 41.33714], [2.75942, 5.494775, 22.381838], [2.760865, 5.523195, 29.81479], [2.76068, 5.523734, 37.454094], [2.761866, 5.523469, 45.094146], [5.523032, 2.761955, 29.80422], [5.522663, 2.761791, 37.453939], [5.527669, 2.762114, 45.09419]]}}, "run_times": ["r²SCAN relaxation of a strained layer in the DFT code, 4 runs (20 atoms): 18 to 46 s each on 16 vCPUs (AMD EPYC).", "r²SCAN bands and permittivity of a strained layer in the DFT code, 2 runs (20 atoms): 104 to 125 s each on 16 vCPUs (AMD EPYC, Intel Xeon).", "r²SCAN, HSE06, dielectric-dependent hybrid and spin–orbit levels of a strained layer in the DFT code, 2 runs (20 atoms): 104 to 284 s each on 16 vCPUs (AMD EPYC).", "r²SCAN relaxation of the superlattice (120 atoms): 551 s on 16 vCPUs (Intel Xeon)."]}